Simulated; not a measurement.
{"formula": "GeWF6", "space_group": "R-3", "property": "magnetic ground state among collinear orders", "method": {"name": "r²SCAN+U (U = 3 eV on W)", "program": "dft", "known_error": "On oxides and halides with a U in our tests, it told rightly whether a magnet has a net moment or is an antiferromagnet in 158 of 184, missed measured ordered moments by 0.3 μB on average, and gave an order to 10 of 11 that really have none. Its competing phases and elements may have used any of our builds. Put on one zero, their energies agreed within 0.13 meV per atom in nine of ten, but about one magnetic run in fifty ended in another state."}, "notes": ["The moments are spins alone, and a site's is that within a sphere whose radius is about 0.4 of its atom's shortest bond. That holds only a third to three quarters of a 4d or 5d ion's spin.", "The values with spin–orbit coupling rest on a further run, with no atom moved and the spins started along c. All the others leave it out.", "The gap in r²SCAN+U may be too narrow, but a U on Mo or W can also open a gap in a crystal that is really a metal.", "The magnetic orders were compared without spin–orbit coupling, which is strong on W, and can change which is lowest."], "caution": "Some of these results are doubtful; see the notes after them.", "values": {"magnetic_order": "antiferromagnetic", "kind_of_order_is_decided_in_this_method": false, "net_moment_μB_per_formula_unit": 0.0, "site_moments_μB": {"W": [0.96, -0.96]}, "with_spin_orbit": {"sizes_of_spin_moments_μB": {"W": 0.93}}, "without_it_on_the_same_k_points": {"sizes_of_spin_moments_μB": {"W": 0.96}}, "list_of_orders": [{"order": "the ground state's order (spins opposed in none of the W–W pairs at 5.23 Å and all at 5.91 Å)", "energy_meV_per_magnetic_atom": -0.4}, {"order": "spins opposed in 2/3 of the W–W pairs at 5.23 Å and 1/3 at 5.91 Å", "energy_meV_per_magnetic_atom": -0.2}, {"order": "spins opposed in 2/3 of the W–W pairs at 5.23 Å and 2/3 at 5.91 Å", "energy_meV_per_magnetic_atom": -0.2}, {"order": "parallel spins", "energy_meV_per_magnetic_atom": 0}]}, "structure": {"cell": {"a": 5.228, "c": 15.26}, "sites": [["Ge", "3a", 0, 0, 0], ["W", "3b", 0, 0, 0.5], ["F", "18f", 0.0262, 0.37, 0.2451]], "relaxed_in": "r²SCAN+U (U = 3 eV on W)", "starting_structure": "a calculated one from the Alexandria database"}, "ground_state": {"method": "r²SCAN+U", "program": "dft", "energy_above_hull_meV_per_atom": 64}, "notes_on_the_results": {"notes": ["By their coarse meshes of k-points, the list's energies can be several meV off.", "The lowest orders that were compared lie within 1 meV per magnetic atom of each other, so in this method the crystal would order only below about 10 K, if at all, unless other pairs of spins couple more strongly.", "The magnetic order is undecided, since the lowest states are too close to rank with confidence. One of them has a net moment of 2.0 μB per formula unit, and the values are for another. Spins are parallel out to 5.23 Å, and opposed in all of the W–W pairs at 5.91 Å and in all at 7.89 Å. The spins form alternating (001) layers, 5.1 Å apart.", "This is the lowest state found from five collinear starts. The list's distances and energies, per W, are from rougher runs with fewer k-points, on the structure relaxed from parallel spins. With the full k-points, and relaxed only where that promised a gain, this state lies 0.4 meV per W below parallel spins. Relaxing this order promised next to no gain, so its structure is the one to which the parallel start relaxed. The gap depends on the order: in r²SCAN+U and on the same k-points, another state, with a net moment of 2.0 μB per formula unit, has a gap that is 0.28 eV narrower. The list leaves out the state without moments, which lies at +2123.", "The electrons with a U may settle in several states, and this is the lowest that a search found in this cell."]}}